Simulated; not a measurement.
{"formula": "Sc4SeS2", "space_group": "R-3m", "property": "shifts of the vibrations at Γ with pressure", "method": {"name": "harmonic modes at Γ, from force constants by perturbation theory in r²SCAN, in cells with 2% less and more volume, with the shape and atoms relaxed", "program": "The DFT code, with our own scripts for the modes and their slopes", "known_error": "In our only test on a metal, Sb, the slope was nearly twice the measured one, while in 14 insulators without moments, half of 62 measured slopes, all under 10 cm⁻¹ per GPa, were met within 0.4."}, "notes": ["A Grüneisen parameter is −d ln ν/d ln V, and a slope is that times the frequency over the bulk modulus, both at zero pressure and 0 K.", "In our tests, two codes' Grüneisen parameters differed by up to 0.15 for lines above 170 cm⁻¹, and mostly by up to 0.4 for those from 90 to 150, and none under 90 was compared. For a line near 90 cm⁻¹ that pressure softens fast, they were −5.9 and −4.4.", "In our tests on 20 non-magnetic metals in r²SCAN, 1.5 times the k-points along each axis changed the highest line's Grüneisen parameter by 3% or less in 18, and by 10 and 14% in the other two.", "The k-points can move a metal's low modes far: in our tests a denser mesh raised one by half in one metal, and made a large imaginary one real in another."], "caution": "Some of these results are doubtful; see the notes after them.", "values": {"highest_mode_slope_cm-1_per_GPa": 5.5, "highest_mode_gruneisen_parameter": 1.39, "least_gruneisen_parameter_of_modes_from_50_cm-1": 1.2, "modes": [{"frequency_cm-1": 88, "symmetry": "Eg", "allowed_in": "Raman", "gruneisen_parameter": 1.2, "slope_cm-1_per_GPa": 1.2, "kinetic_energy_and_motion": "Sc 71%, S 29%"}, {"frequency_cm-1": 124, "symmetry": "Eu", "allowed_in": "infrared", "gruneisen_parameter": 1.5, "slope_cm-1_per_GPa": 2.2, "kinetic_energy_and_motion": "Sc 52%, Se 44%"}, {"frequency_cm-1": 159, "symmetry": "A1g", "allowed_in": "Raman", "gruneisen_parameter": 1.5, "slope_cm-1_per_GPa": 2.8, "kinetic_energy_and_motion": "Sc 70%, S 30%"}, {"frequency_cm-1": 162, "symmetry": "A2u", "allowed_in": "infrared", "gruneisen_parameter": 1.2, "slope_cm-1_per_GPa": 2.3, "kinetic_energy_and_motion": "Sc 57%, Se 40%"}, {"frequency_cm-1": 186, "symmetry": "Eg", "allowed_in": "Raman", "gruneisen_parameter": 1.71, "slope_cm-1_per_GPa": 3.7, "kinetic_energy_and_motion": "Sc 99%"}, {"frequency_cm-1": 199, "symmetry": "Eu", "allowed_in": "infrared", "gruneisen_parameter": 1.9, "slope_cm-1_per_GPa": 4.4, "kinetic_energy_and_motion": "Sc 62%, Se 31%"}, {"frequency_cm-1": 218, "symmetry": "A1g", "allowed_in": "Raman", "gruneisen_parameter": 2.2, "slope_cm-1_per_GPa": 5.5, "kinetic_energy_and_motion": "Sc 99%"}, {"frequency_cm-1": 233, "symmetry": "A2u", "allowed_in": "infrared", "gruneisen_parameter": 1.89, "slope_cm-1_per_GPa": 5.1, "kinetic_energy_and_motion": "Sc 59%, Se 35%"}, {"frequency_cm-1": 325, "symmetry": "A1g", "allowed_in": "Raman", "gruneisen_parameter": 1.53, "slope_cm-1_per_GPa": 5.8, "kinetic_energy_and_motion": "S 69%, Sc 31%; stretches Sc–S"}, {"frequency_cm-1": 331, "symmetry": "A2u", "allowed_in": "infrared", "gruneisen_parameter": 1.51, "slope_cm-1_per_GPa": 5.8, "kinetic_energy_and_motion": "S 72%, Sc 28%; stretches Sc–S"}, {"frequency_cm-1": 337, "symmetry": "Eu", "allowed_in": "infrared", "gruneisen_parameter": 1.39, "slope_cm-1_per_GPa": 5.4, "kinetic_energy_and_motion": "S 70%, Sc 29%; stretches Sc–S"}, {"frequency_cm-1": 340, "symmetry": "Eg", "allowed_in": "Raman", "gruneisen_parameter": 1.39, "slope_cm-1_per_GPa": 5.5, "kinetic_energy_and_motion": "S 70%, Sc 30%; stretches Sc–S"}], "bulk_modulus_GPa": 86, "percent_change_of_axes_for_1_percent_of_volume": {"a": 0.36, "c": 0.29}}, "structure": {"cell": {"a": 3.664, "c": 35.756}, "sites": [["Sc", "6c", 0, 0, 0.1302], ["Sc", "6c", 0, 0, 0.2841], ["Se", "3a", 0, 0, 0], ["S", "6c", 0, 0, 0.4223]], "relaxed_in": "r²SCAN", "starting_structure": "a calculated one from the Alexandria database"}, "ground_state": {"method": "r²SCAN", "program": "dft", "energy_above_hull_meV_per_atom": 33, "magnetic_order": "none"}, "notes_on_the_results": {"notes": ["If it's really a metal, free electrons largely hide the infrared lines.", "A separate calculation of its harmonic spectrum, by frozen waves, found no imaginary mode at its own wavevectors."]}, "run_times": {"this_property": ["r²SCAN relaxation in a fixed cell, 7 runs (7 atoms, 784 k-points): from 6 s (1 step) to 35 s (3 steps) on 16 vCPUs, summing to 85 s.", "r²SCAN DFPT Γ-point phonons with their ground state, 3 runs (7 atoms, 784 k-points): 9.8 to 20 min each on 16 vCPUs, summing to 40 min.", "Together these used 11 vCPU-hours."]}}